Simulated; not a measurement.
{"formula": "Li4CuTaO6", "space_group": "C2", "property": "altermagnetism and spin splitting", "method": {"name": "r²SCAN", "program": "dft", "known_error": "Its classing of a given order agreed with a second analysis for all 137 antiferromagnets in our tests, so it is as sure as the calculated order and structure."}, "notes": ["The values leave out spin–orbit coupling.", "The remaining notes are on the crystal's structure and ground state.", "r²SCAN can choose the wrong magnetic order, or give one to a crystal that really has none."], "caution": "The crystal's structure or ground state is in some doubt; see the notes after the results.", "structure": {"cell": {"a": 5.085, "b": 8.821, "c": 5.104, "beta": 109.14}, "sites": [["Li", "2a", 0, 0, 0], ["Li", "2a", 0, 0.3141, 0], ["Li", "2a", 0, 0.6335, 0], ["Li", "2b", 0, 0.479, 0.5], ["Cu", "2b", 0, 0.1466, 0.5], ["Ta", "2b", 0, 0.8134, 0.5], ["O", "4c", 0.2254, 0.978, 0.7361], ["O", "4c", 0.2468, 0.8034, 0.2691], ["O", "4c", 0.2494, 0.1561, 0.2676]], "relaxed_in": "r²SCAN", "starting_structure": "a calculated one from the Open Quantum Materials Database"}, "values": {"is_altermagnet": false, "largest_spin_moment_within_a_sphere_μB": 1.0}, "ground_state": {"method": "r²SCAN", "program": "dft", "energy_above_hull_meV_per_atom": 34, "magnetic_order": "antiferromagnetic"}, "notes_on_the_results": {"notes": ["In the calculated order, spins are opposed in 1/4 of the Cu–Cu pairs at 5.09 Å and in all at 5.91 Å. The real crystal's pattern can be another.", "It isn't an altermagnet, since a translation takes one spin's atoms to the other's, which makes the two spins' bands the same at every k-point. None of the orders that were searched is one.", "The remaining notes are on the crystal's structure and ground state.", "Without a U, the gap in r²SCAN of a compound with moments on an open d shell can be several times too narrow."]}}